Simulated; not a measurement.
{"formula": "Rb2RuF6", "space_group": "P-3m1", "property": "a calculation that gave no result", "of": {"calculation": "magnetocrystalline anisotropy", "settings": {"functional": "r2SCAN", "self-consistent": false}}, "method": {"name": "magnetocrystalline anisotropy, for the crystal as relaxed in r²SCAN", "program": "dft"}, "notes": ["The remaining notes are on the crystal's structure and ground state.", "r²SCAN can choose the wrong magnetic order, or give one to a crystal that really has none."], "caution": "The crystal's structure or ground state is in some doubt; see the notes after the results.", "structure": {"cell": {"a": 5.929, "c": 4.787}, "sites": [["Rb", "2d", "1/3", "2/3", 0.2916], ["Ru", "1a", 0, 0, 0], ["F", "6i", 0.1561, 0.8439, 0.7757]], "relaxed_in": "r²SCAN", "starting_structure": "a calculated one, made by putting other elements into a structure from the Materials Project or the Crystallography Open Database and relaxing it with the learned potential PET-OMat"}, "ground_state": {"method": "r²SCAN", "program": "dft", "energy_above_hull_meV_per_atom": 0, "magnetic_order": "antiferromagnetic", "kind_of_order_is_decided_in_this_method": false}, "notes_on_the_results": {"notes": ["The anisotropy is not settled, since second variation couldn't be solved, and self-consistent runs alone aren't made for an order of so low a symmetry. The finest k-mesh has 36 points, with a smearing of 0.05 eV.", "The remaining notes are on the crystal's structure and ground state.", "The magnetic order is undecided, since the lowest states are too close to rank with confidence.", "The gap depends on the order: in r²SCAN and on the same k-points, another state, with a net moment of 2.0 μB per formula unit, has a gap that is 0.10 eV narrower.", "In its magnetic order, a distortion strains the crystal by up to 1.2% and shifts atoms by up to 0.04 Å, which is averaged out in the structure that is given.", "Without a U, the gap in r²SCAN of a compound with moments on an open d shell can be several times too narrow.", "The ground state leaves out spin–orbit coupling, which is strong on Ru, and can change or remove the moments, and with them the order and any gap."]}, "run_times": {"this_calculation": ["r²SCAN single point with force-theorem magnetic anisotropy, stopped by an error (36 atoms, 36 k-points, spin-polarised): 3.3 min on 16 vCPUs (Intel Xeon).", "r²SCAN single point (36 atoms, 36 k-points, spin-polarised): 51 s on 16 vCPUs (Intel Xeon).", "pymatgen, Ewald sums of magnetic dipoles: 1 s on 4 vCPUs (AMD EPYC).", "Together these used 66 vCPU-minutes."]}}